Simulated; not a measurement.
{"formula": "TmFe5P3", "space_group": "Pnma", "property": "Bader charges", "method": {"name": "r²SCAN, with Bader's analysis of the density", "program": "our DFT code", "known_error": "In our tests on ten compounds of lanthanides with 4f in the core, our DFT code's charge on the lanthanide was 0.03 to 0.08 e higher than VASP's, and no other element's differed by more."}, "notes": ["Sites are numbered by element in the order of the structure's list, and are given only where an element's atoms differ by 0.05 e or more.", "A Bader charge is not an oxidation state: in a salt it's usually smaller, and in an alloy it also counts how the atoms share the space.", "Our own script averages the atoms' charges, and gives any maximum of the density on a bond between two like atoms of a non-metal or metalloid to those atoms.", "Electrons between the atoms, as in an electride, count as an atom's unless the density has a maximum there.", "The remaining notes are on the crystal's structure and ground state.", "Tm is calculated as trivalent, with its 4f electrons held in the core, so their moment and levels are left out. Its PAW file is pslibrary's, regenerated with an added f projector that was set by agreement with VASP.", "r²SCAN puts the magnetic metals Cr, Fe and Co too low in energy beside many of their compounds, so one that has been made can seem unstable, most of all where that element is among its competing phases.", "r²SCAN can give a metal moments that are too large, or that the real one lacks, and can choose the wrong order."], "structure": {"cell": {"a": 12.233, "b": 3.598, "c": 10.688}, "sites": [["Tm", "4c", 0.2079, 0.25, 0.0865], ["Fe", "4c", 0.1833, 0.25, 0.7888], ["Fe", "4c", 0.1904, 0.25, 0.3799], ["Fe", "4c", 0.4348, 0.25, 0.963], ["Fe", "4c", 0.4763, 0.25, 0.2203], ["Fe", "4c", 0.4958, 0.25, 0.5891], ["P", "4c", 0.1169, 0.25, 0.5877], ["P", "4c", 0.3781, 0.25, 0.761], ["P", "4c", 0.3793, 0.25, 0.4126]], "relaxed_in": "r²SCAN", "starting_structure": "a calculated one from the Materials Project"}, "values": {"mean_charges_e": {"Tm": 1.63, "Fe": 0.41, "P": -1.23}, "charges_of_unlike_sites_e": {"Fe1": 0.36, "Fe2": 0.33, "Fe3": 0.34, "Fe4": 0.67, "Fe5": 0.35, "P1": -1.19, "P2": -1.21, "P3": -1.27}, "mean_basin_volumes_Å3": {"Tm": 13.6, "Fe": 10.9, "P": 16.5}}, "ground_state": {"method": "r²SCAN", "program": "our DFT code", "energy_above_hull_meV_per_atom": 8, "magnetic_order_without_4f_moments": "antiferromagnetic"}, "run_times": {"this_property": ["Our DFT code, r²SCAN single point with Bader charges (36 atoms, 180 k-points, spin-polarised): 3.8 min on 16 vCPUs (AMD EPYC)."]}}